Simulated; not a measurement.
{"formula": "Si2SeS3", "space_group": "Cm", "property": "spin–orbit splittings at the band edges", "method": {"name": "r²SCAN with spin–orbit coupling", "program": "dft", "known_error": "In our tests on 11 semiconductors with no atom heavier than tellurium, r²SCAN's split-off energies were typically 5% under the measured ones (in Carrier and Wei, arXiv:cond-mat/0403409), while its gaps are usually too narrow, and its spin splittings have had only one test against measurement (Sakano et al., arXiv:1205.3005)."}, "notes": ["The bands, and so the gap, were made self-consistent with spin–orbit coupling, with no atom moved.", "Coordinates of k are in the reciprocal axes of the conventional cell.", "The remaining notes are on the crystal's structure and ground state.", "The gap in r²SCAN+rVV10 is typically 20 to 30% too narrow, by our tests."], "values": {"r²SCAN_gap_without_the_coupling_eV": 2.82, "r²SCAN_gap_with_the_coupling_eV": 2.81, "valence_top_at": "near k = (0.5, 0, −0.56)", "conduction_bottom_at": "near k = (1, 0.15, 0)", "valence_spin_splitting_meV": 11, "conduction_spin_splitting_meV": 4}, "structure": {"cell": {"a": 11.173, "b": 5.597, "c": 5.618, "beta": 119.97}, "sites": [["Si", "4b", 0, 0.2472, 0], ["Se", "2a", 0.3722, 0, 0.6461], ["S", "2a", 0.1181, 0, 0.9115], ["S", "2a", 0.6164, 0, 0.3186], ["S", "2a", 0.8865, 0, 0.1012]], "relaxed_in": "r²SCAN+rVV10", "starting_structure": "a calculated one from the Open Quantum Materials Database"}, "ground_state": {"method": "r²SCAN+rVV10", "program": "dft", "energy_above_hull_meV_per_atom": 13, "magnetic_order": "none"}, "notes_on_the_results": {"notes": ["Without the coupling, neither edge is a threefold level that lies clear of the other bands, so no split-off energy is given.", "Spins at the valence edge: the band's two branches lie 11 meV apart, with their spins along [0 1 0]. The edge is a valley away from the k-points at which time reversal makes them meet, so it has no Rashba coefficient.", "Spins at the conduction edge: the band's two branches lie 3.9 meV apart. The edge lies 0.164 Å⁻¹ from the zone-boundary point k = (1, 0, 0), where time reversal makes them meet, and 20 meV lower than the band there. That is more than the splitting, so the edge has been moved by something else, and no Rashba coefficient describes it."]}, "run_times": {"this_property": ["r²SCAN single point, 2 runs (6 atoms): 3 s (4×4×4 k-mesh) and 12 s (245 k-points) on 4 vCPUs.", "r²SCAN single point with band energies, 3 runs (6 atoms, 4×4×4 k-mesh): from 6 s (bands at 10 k-points) to 15 s (bands at 132 k-points) on 4 vCPUs (Intel Xeon), summing to 30 s.", "r²SCAN+SOC single point with band energies (6 atoms, 4×4×4 k-mesh, with a search for the band edges): 87 s on 16 vCPUs (Intel Xeon).", "Together these used 26 vCPU-minutes."]}}